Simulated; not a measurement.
{"formula": "ZnMnSnO4", "space_group": "P4_122", "property": "piezoelectric response", "method": {"name": "r²SCAN+U (U = 1.7 eV on Mn), from the Berry phases and stresses of strained cells, the Born charges and the vibrations at Γ, at 0 K, with those charges from Berry phases, and with the electronic permittivity in HSE06, in its magnetic order", "program": "dft", "known_error": "In our tests of r²SCAN on three crystals like wurtzite, d₃₃ was 2 to 20% from the measured one, and a soft crystal's coefficients, or those whose electrons' and atoms' parts largely cancel, can be much further off; none of those tests was on a magnet."}, "notes": ["The coefficients are the independent ones of one domain, in Voigt's notation, with x along a and y in the plane of a and b. e is for a held strain, and d for a free crystal. Both change sign in the inverted crystal.", "The values leave out spin–orbit coupling.", "The remaining notes are on the crystal's structure and ground state.", "In our tests on oxides of divalent Mn or Ni, the gap in r²SCAN with a U was mostly too narrow, by up to 1.8 eV.", "r²SCAN+U can choose the wrong magnetic order, or give one to a crystal that really has none."], "caution": "Some of these results are doubtful; see the notes after them.", "structure": {"cell": {"a": 6.229, "c": 8.743}, "sites": [["Zn", "4a", 0, 0.2292, 0], ["Mn", "4c", 0.2506, 0.2506, 0.375], ["Sn", "4b", 0.5, 0.2383, 0], ["O", "8d", 0.0204, 0.2562, 0.7585], ["O", "8d", 0.259, 0.4763, 0.987]], "relaxed_in": "r²SCAN+U (U = 1.7 eV on Mn)", "starting_structure": "a calculated one from the Open Quantum Materials Database"}, "values": {"largest_longitudinal_e_C_per_m2": 0.0, "largest_longitudinal_d_pC_per_N": 0.0, "largest_shear_d_pC_per_N": 1.4, "size_of_hydrostatic_d_pC_per_N": 0.0, "largest_longitudinal_g_mV_m_per_N": 0.0, "largest_thickness_coupling_k2_percent": 0.0, "largest_shear_thickness_coupling_k2_percent": 0.0, "largest_clamped_film_e31f_C_per_m2": 0.1, "largest_harvesting_figure_GPa": 0.1, "e_C_per_m2": {"e14": 0.09}, "d_pC_per_N": {"d14": 1.4}, "elastic_constants_GPa": {"C11": 235, "C12": 98.7, "C13": 130, "C33": 199, "C44": 69.2, "C66": 33.8}}, "ground_state": {"method": "r²SCAN+U", "program": "dft", "energy_above_hull_meV_per_atom": 0, "magnetic_order": "antiferromagnetic"}, "notes_on_the_results": {"notes": ["Those differ slightly, which adds to the error of any difference between the runs, and can by itself fail a check.", "Perturbation theory here doesn't take r²SCAN with spin, so the electronic permittivity, on which k² and g rest in part, is HSE06's. The field's k-mesh was a little too coarse. So HSE06's response is corrected by half of the change that PBEsol+U shows from that mesh to a converged one, since HSE06's electronic permittivity changed by about that share in our tests. Uncorrected, the mean electronic permittivity is 3.80. In our tests HSE06's electronic permittivity was 5% below the measured one in MnO, and 7 to 25% below PBEsol+U's in four oxides.", "Its symmetry allows a shear response alone, and no longitudinal one. Of e₁₄, 0.00 comes from the electrons with the atoms held, and +0.09 from the atoms' shifts, to which the vibration at 129 cm⁻¹ (48% Zn, 29% Sn, 12% Mn and 11% O, by kinetic energy) gives +0.15.", "A plate's most nearly longitudinal thickness vibration has a coupling k² of under 0.1%, however the plate is cut. A shear thickness vibration's k² is under 0.1% in any cut.", "In a film that its substrate holds in the plane, the transverse coefficient e₃₁,f, which is the charge on its faces for a stretch in the plane, is up to 0.10 C/m² in size, with the film's normal along (x, y, z) = (0.36, 0.93, 0.12). With that normal, e₃₁,f is +0.10 C/m² for a stretch along (x, y, z) = (0.70, −0.18, −0.69), against −0.09 for one across that. Of the +0.10, 0.00 comes from the electrons with the atoms held, and +0.10 from the atoms' shifts, to which the vibration at 129 cm⁻¹ (48% Zn, 29% Sn, 12% Mn and 11% O, by kinetic energy) gives +0.15. The harvesting figure e₃₁,f²/ε is up to 0.10 GPa, with the normal along (x, y, z) = (0.36, 0.93, 0.12), where the film's relative permittivity is 10.6.", "The largest shear coefficient of any cut is 1.4 pC/N in size, with the field along any direction normal to c, and the shear in the plane normal to the field. The crystal isn't polar, so an equal pressure on all sides gives no polarisation.", "No total e here reaches 0.1 C/m², and two programs' values can differ by 0.02 C/m², so e and the figures that follow from it are rough.", "For comparison, the crystal was relaxed again and calculated wholly in PBEsol, with a U of 3.9 eV on Mn. Its volume there is the same. Its gap on the k-mesh is then 1.29 eV. That gives a largest longitudinal e of 0.00 C/m² and d of 0.0 pC/N. That relaxation, and any run in PBEsol with phonons or Berry phases, count in this record's times, but not in its values."]}, "run_times": {"this_property": ["r²SCAN+U finite-difference Γ-point phonons with their ground state (28 atoms, 75 k-points, spin-polarised): 16 min on 16 vCPUs (AMD EPYC).", "r²SCAN+U single point with Berry-phase polarisation, 27 runs (28 atoms, spin-polarised): from 31 s (100 k-points) to 84 s (144 k-points) on 16 vCPUs (AMD EPYC), summing to 25 min.", "HSE06 single point (28 atoms, 18 k-points, spin-polarised): 70 s on 16 vCPUs (AMD EPYC).", "HSE06 DFPT permittivity and Born charges with their ground state (28 atoms, 18 k-points, spin-polarised): 19 min on 32 vCPUs (AMD EPYC).", "PBEsol+U single point (28 atoms, 36 k-points, spin-polarised): 32 s on 4 vCPUs (AMD EPYC).", "PBEsol+U single point, 2 runs (28 atoms, 108 k-points, spin-polarised): 23 s each on 16 vCPUs (AMD EPYC).", "PBEsol+U single point with band energies, 4 runs (28 atoms, 108 k-points, spin-polarised): from 20 s (bands at 4 k-points) to 43 s (bands at 58 k-points) on 16 vCPUs (AMD EPYC), summing to 2.1 min.", "PBEsol+U DFPT permittivity and Born charges with their ground state (28 atoms, 18 k-points, spin-polarised): 2.1 min on 16 vCPUs (AMD EPYC).", "PBEsol+U DFPT permittivity and Born charges with their ground state (28 atoms, 64 k-points, further k-points of its own for the field's response, spin-polarised): 4.7 min on 16 vCPUs (AMD EPYC).", "PBEsol+U relaxation (28 atoms, 36 k-points, spin-polarised, 5 steps): 26 s on 16 vCPUs (AMD EPYC).", "PBEsol+U DFPT Γ-point phonons, permittivity and Born charges with their ground state (28 atoms, 64 k-points, further k-points of its own for the field's response, spin-polarised): 12 min on 16 vCPUs (AMD EPYC).", "PBEsol+U single point with Berry-phase polarisation, 5 runs (28 atoms, 144 k-points, spin-polarised): 29 to 59 s each on 16 vCPUs (AMD EPYC), summing to 3.3 min.", "Together these used 28 vCPU-hours."]}}